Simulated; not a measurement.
{"formula": "Cu2TiTe3", "space_group": "C2/m", "property": "Bader charges", "method": {"name": "r²SCAN, with Bader's analysis of the density", "program": "our DFT code", "known_error": "In our tests on over 100 crystals, our DFT code's and VASP's mean charges of an element differed by 0.01 e in the median, and by about 0.3 e at most, in perchlorates, where our DFT code's match a calculation with all the electrons."}, "notes": ["Sites are numbered by element in the order of the structure's list, and are given only where an element's atoms differ by 0.05 e or more.", "A Bader charge is not an oxidation state: in a salt it's usually smaller, and in an alloy it also counts how the atoms share the space.", "Our own script averages the atoms' charges, and gives any maximum of the density on a bond between two like atoms of a non-metal or metalloid to those atoms.", "Electrons between the atoms, as in an electride, count as an atom's unless the density has a maximum there.", "The values leave out spin–orbit coupling.", "The remaining notes are on the crystal's structure and ground state.", "r²SCAN puts Cu's and Ag's filled d levels too high, so such a compound's gap is typically 0.6 to 1.1 eV too narrow, and can close."], "values": {"mean_charges_e": {"Cu": 0.13, "Ti": 1.49, "Te": -0.58}, "charges_of_unlike_sites_e": {"Te1": -0.63, "Te2": -0.66, "Te3": -0.46}, "mean_basin_volumes_Å3": {"Cu": 14.9, "Ti": 11.2, "Te": 33.8}}, "structure": {"cell": {"a": 19.987, "b": 4.003, "c": 7.179, "beta": 97.69}, "sites": [["Cu", "4i", 0.0456, 0, 0.1521], ["Cu", "4i", 0.2852, 0, 0.575], ["Ti", "4i", 0.3537, 0, 0.9393], ["Te", "4i", 0.0859, 0, 0.8317], ["Te", "4i", 0.2481, 0, 0.2117], ["Te", "4i", 0.4158, 0, 0.6369]], "relaxed_in": "r²SCAN", "starting_structure": "a measured one from the Crystallography Open Database"}, "ground_state": {"method": "r²SCAN", "program": "our DFT code", "energy_above_hull_meV_per_atom": 0, "magnetic_order": "none"}, "notes_on_the_results": {"notes": ["The remaining notes are on the crystal's structure and ground state.", "Spin–orbit coupling takes the ground state's density of states at the Fermi level from 0.03 to 0.06 per eV per atom."]}, "run_times": {"this_property": ["Our DFT code, r²SCAN single point with Bader charges (12 atoms, 360 k-points): 24 s on 16 vCPUs (AMD EPYC)."]}}